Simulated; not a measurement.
{"formula": "KVMo2O8", "space_group": "C2/c", "property": "band gap", "method": {"name": "HSE06, without phonons or spin–orbit coupling", "program": "dft", "known_error": "In our tests on seven magnetic oxides of Ti or V, HSE06's gap was 0.9 to 2.2 eV wider than the measured one."}, "notes": ["Excitations within a partly filled d shell can absorb light far below this gap.", "The remaining notes are on the crystal's structure and ground state.", "r²SCAN+U can choose the wrong magnetic order, or give one to a crystal that really has none."], "caution": "The crystal's structure or ground state is in some doubt; see the notes after the results.", "structure": {"cell": {"a": 17.589, "b": 5.749, "c": 9.065, "beta": 119.74}, "sites": [["K", "4e", 0, 0.6714, 0.25], ["V", "4c", 0.25, 0.25, 0], ["Mo", "8f", 0.1488, 0.2231, 0.2654], ["O", "8f", 0.0442, 0.2803, 0.105], ["O", "8f", 0.1464, 0.06, 0.8502], ["O", "8f", 0.1784, 0.4483, 0.4198], ["O", "8f", 0.2205, 0.2197, 0.1809]], "relaxed_in": "r²SCAN+U (U = 1 eV on V and 2.7 eV on Mo)", "starting_structure": "a guess, made by putting other elements into another crystal's structure, and relaxing or resizing it with learned potentials"}, "values": {"band_gap_eV": 2.58, "gap_type": "direct", "valence_top_at": "Γ", "conduction_bottom_at": "Γ", "least_direct_gap_eV": 2.58, "sizes_of_the_largest_moments_within_atomic_spheres_μB": {"V": 1.5}}, "ground_state": {"method": "r²SCAN+U", "program": "dft", "energy_above_hull_meV_per_atom": 3, "band_gap_eV": 1.31, "magnetic_order": "ferromagnetic", "kind_of_order_is_decided_in_this_method": false}, "notes_on_the_results": {"notes": ["Both edges belong to the majority spin.", "The remaining notes are on the crystal's structure and ground state.", "The magnetic order is undecided, since the lowest states are too close to rank with confidence."]}, "run_times": {"this_property": ["HSE06 single point with band energies (24 atoms, 30 k-points, bands at 4 k-points, spin-polarised): 3.0 min on 16 vCPUs (Intel Xeon)."]}}